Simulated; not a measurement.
{"formula": "Ta0.762Nb0.238Te2", "space_group": "C2/m", "property": "random alloy", "of": {"alloy": "Ta1-xNbxTe2", "x": 0.238}, "method": {"name": "r²SCAN+rVV10 on a special quasirandom cell of 63 atoms, at 0 K and without the entropy of mixing", "program": "The DFT code, and icet 4.0 for the arrangement", "known_error": "We have no test on such alloys, and in our tests on eight alloys of two metals, the mixing energy missed the measured or fitted one by 17 meV per atom on average, and by 48 in Cu–Au."}, "notes": ["Neither end member was found to have moments, and the cell was calculated without spin.", "Nb is spread evenly over 2 kinds of site, though real atoms may prefer one.", "The formation energy is relative to bcc Nb, bcc Ta and trigonal Te."], "structure": {"cell": {"a": 14.838, "b": 3.668, "c": 9.47, "beta": 111.21}, "sites": [[{"Ta": 0.762, "Nb": 0.238}, "2a", 0, 0, 0], [{"Ta": 0.762, "Nb": 0.238}, "4i", 0.3612, 0, 0.7097], ["Te", "4i", 0.0053, 0, 0.3062], ["Te", "4i", 0.2952, 0, 0.3803], ["Te", "4i", 0.3522, 0, 0.9859]], "relaxed_in": "r²SCAN+rVV10", "starting_structure": "one between the relaxed TaTe2 and NbTe2, both begun in the structure of TaTe2, which is a measured one from the Crystallography Open Database"}, "values": {"mixing_energy_meV_per_atom": -1.1, "interaction_parameter_eV_per_shared_site": -0.019, "formation_energy_eV_per_atom": -0.456, "density_g_per_cm3": 8.61, "volume_Å3_per_atom": 26.7, "volume_above_vegards_law_percent": 0.1}, "ground_state": {"method": "r²SCAN+rVV10", "program": "dft", "energy_above_hull_meV_per_atom": 1}, "notes_on_the_results": {"notes": ["By a learned potential, TaTe2 would distort in this structure and gain 4 meV per atom. Its energy and volume leave that out, while the alloy's cell was free to distort, so the mixing energy may be too low, and the departure from Vegard's law may be the distortion's.", "The mixing energy takes the end members on the cell's own k-points, and would be −1.2 meV per atom with them on their usual meshes. In our tests on small cells of metals, the k-points left errors of up to 4 meV per atom in the mixing energy.", "The structure is the supercell's average, in TaTe2's symmetry, and the atoms lie up to 0.06 Å from its sites. A learned potential took the relaxation's first steps, and DFT finished it."]}, "run_times": {"this_property": ["r²SCAN+rVV10 single point, 8 runs: from 7 s (9 atoms, 36 k-points, spin-polarised) to 44 s (18 atoms, 72 k-points, spin-polarised, light settings) on 4 vCPUs, summing to 2.1 min.", "r²SCAN+rVV10 single point, 2 runs (18 atoms, spin-polarised, light settings): 11 s (80 k-points) and 22 s (72 k-points) on 16 vCPUs.", "r²SCAN+rVV10 single point (18 atoms, 72 k-points, spin-polarised, light settings): 3 s on one H100 GPU.", "r²SCAN+rVV10 relaxation, 2 runs (9 atoms): 12 s (144 k-points, 8 steps) and 22 s (441 k-points, 5 steps) on 16 vCPUs (AMD EPYC).", "r²SCAN+rVV10 single point with band energies (9 atoms, 225 k-points, bands at 268 k-points): 3 s on one H100 GPU.", "r²SCAN+rVV10 single point with density of states (9 atoms, 90 k-points, 720-point k-mesh for the density of states): 34 s on 4 vCPUs (Intel Xeon Platinum 8375C).", "r²SCAN+rVV10+SOC single point with density of states (9 atoms, 90 k-points, 720-point k-mesh for the density of states): 34 s on 16 vCPUs (Intel Xeon 6975P-C).", "The learned potential PET-MAD, first guess at the structure, which DFT may not use (9 atoms): 13 s on 4 vCPUs (AMD EPYC).", "r²SCAN+rVV10 single point, 5 runs (9 atoms): from 10 s (144 k-points, light settings) to 13 s (36 k-points, spin-polarised) on 4 vCPUs (AMD EPYC), summing to 56 s.", "r²SCAN+rVV10 single point, 12 runs: from 8 s (9 atoms, 144 k-points, spin-polarised, light settings) to 4.2 min (63 atoms, 72 k-points) on 16 vCPUs (AMD EPYC), summing to 6.6 min.", "r²SCAN+rVV10 relaxation, 3 runs: from 18 s (9 atoms, 144 k-points, 8 steps) to 1.9 min (63 atoms, 36 k-points, 2 steps) on 16 vCPUs (AMD EPYC), summing to 2.6 min.", "r²SCAN+rVV10 single point with band energies (9 atoms, 225 k-points, bands at 268 k-points): 14 s on 16 vCPUs (AMD EPYC).", "The learned potential PET-MAD, relaxations of the shaken end members, with the choice of their supercell (63 atoms): 91 s on 4 vCPUs (AMD EPYC).", "icet and the learned potential PET-MAD, search for a special quasirandom structure, and its relaxation to start DFT from (63 atoms): 42 s on 4 vCPUs (AMD EPYC).", "r²SCAN+rVV10 relaxation, unconverged, 3 runs (63 atoms, 36 k-points): from 6.8 min to 8.2 min (both of those: 6 steps) on 16 vCPUs (AMD EPYC), summing to 23 min.", "Together these used 9.4 vCPU-hours and 6 s of an H100.", "Of these, the runs added for a random alloy's supercell (methods run: r²SCAN+rVV10, a learned potential) used 9.2 vCPU-hours and 6 s of an H100.", "A calculation may also rest on runs that weren't added for it.", "Its runs, timed or not, include those on its pure end members."]}}